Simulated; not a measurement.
{"formula": "K3PdCl5", "space_group": "P4/mbm", "property": "effective masses", "method": {"name": "r²SCAN+rVV10 without spin–orbit coupling or phonons, as the bare bands' conductivity masses, averaged over each edge's carriers at 300 K", "program": "The DFT code and BoltzTraP2 26.3.1"}, "notes": ["A carrier's mass is the harmonic mean over directions.", "The distance to the next band is the least at one k-point, among the states within 0.1 eV of the edge.", "The remaining notes are on the crystal's structure and ground state.", "In our tests on compounds of Rh, Ir, Pd, Pt or Au with oxygen or a halogen, the gap in r²SCAN+rVV10 was typically 30 to 50% narrower than HSE06's, which may itself be too wide."], "caution": "Some of these results are doubtful; see the notes after them.", "values": {"electron_mass_mₑ": 5.7, "electron_masses_by_direction_mₑ": {"in the ab plane": 19, "along c": 2.4}, "electron_density_of_states_mass_mₑ": 8.8, "effective_density_of_conduction_states_at_300_K_per_cm3": 6.6e+20, "conduction_bottom_at": "A", "distance_to_the_next_conduction_band_eV": 0.0, "hole_mass_mₑ": 3.3, "hole_masses_by_direction_mₑ": {"in the ab plane": 3.9, "along c": 2.5}, "hole_density_of_states_mass_mₑ": 3.7, "effective_density_of_valence_states_at_300_K_per_cm3": 1.8e+20, "valence_top_at": "Z", "distance_to_the_next_valence_band_eV": 0.0}, "structure": {"cell": {"a": 8.11, "c": 7.376}, "sites": [["K", "2a", 0, 0, 0], ["K", "4h", 0.1597, 0.6597, 0.5], ["Pd", "2d", 0, 0.5, 0], ["Cl", "2b", 0, 0, 0.5], ["Cl", "8k", 0.3561, 0.8561, 0.2171]], "relaxed_in": "r²SCAN+rVV10", "starting_structure": "a calculated one from the Alexandria database"}, "ground_state": {"method": "r²SCAN+rVV10", "program": "dft", "energy_above_hull_meV_per_atom": 33, "magnetic_order": "none"}, "notes_on_the_results": {"notes": ["Two bands meet at the conduction bottom, to within 5 meV."], "on_the_method": {"known_error": "We have no test on bands as narrow as its electrons' and holes', whose masses depend strongly on the functional, and whose real carriers often hop as small polarons."}}, "run_times": {"this_property": ["r²SCAN+rVV10 single point with band energies, 5 runs (18 atoms, 3×3×3 k-mesh): from 7 s (bands at 20 k-points) to 31 s (bands at 320 k-points) on 16 vCPUs (Intel Xeon), summing to 1.8 min.", "BoltzTraP2, band interpolation and Boltzmann transport (18 atoms, 8 bands, 315 irreducible k-points): 3 s on 4 vCPUs (AMD EPYC).", "Together these used 29 vCPU-minutes."]}}